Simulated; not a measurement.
{"formula": "InAs", "space_group": "F-43m", "property": "point defect", "of": {"defect": "interstitial Cu"}, "method": {"name": "DD-RSH-CAM supercell at one k-point, with the atoms relaxed from where r²SCAN+rVV10 left them after a search in PBEsol, and corrected for its size, with r²SCAN+rVV10's changes of energy in a larger supercell of 128 atoms", "program": "VASP 6.6.1, with our DFT code for the band gap and the permittivities, and pydefect 0.10.1 for the correction", "known_error": "Only four levels of V to Ni in semiconductors were checked, which were 0.5 eV from measured ones on average and up to 1.2; those tests had no larger supercell and no relaxation in the hybrid. This method failed a later check on impurities in Ge, which was that check's only host with a gap under 1 eV. It missed 3 of 7 measured levels, and we allowed at most a fifth. With each missed one put at a band edge, it was off by 30% of the gap on average, and a guess of mid-gap by 38%. That leaves out 23 more, which it hadn't settled or hadn't been run for."}, "notes": ["Those differ slightly, which adds to the error of any difference between the runs, and can by itself fail a check.", "Charges from +3 to −1 were calculated, in a supercell of 54 atoms whose images lie 12.9 Å apart. There, at one mean-value k-point, away from Γ, VASP relaxed 14 defect structures with PBEsol, and then, with r²SCAN+rVV10, the best at each charge that the defect held. A relaxation stops, often at its first step in the second functional, once it is predicted to gain under 4 meV more in the first or 8 meV in the second, and that gain is counted. One that runs out of steps may have up to 50 meV left. The size correction (after Kumagai and Oba) uses a static permittivity of 14.9, from our DFT code's perturbation theory with r²SCAN. That functional gives this crystal a direct gap of only 0.15 eV, so the permittivity is a rough one, from a coarse k-mesh that avoids the points of high symmetry.", "Where Cu has a partly filled d or f shell, its levels are less sure, since its starting structures and spins come from semilocal functionals, and a hybrid too can misplace such a shell.", "A shallow level's depth isn't the hybrid's own, since the model takes its mass and permittivity from the study in r²SCAN."], "caution": "Some of these results are doubtful; see the notes after them.", "structure": {"cell": {"a": 6.082}, "sites": [["In", "4a", 0, 0, 0], ["As", "4c", 0.25, 0.25, 0.25]], "relaxed_in": "r²SCAN+rVV10", "starting_structure": "a measured one from the Crystallography Open Database"}, "values": {"host_band_gap_eV": 0.47, "stable_charges": [1, 0], "transition_levels": [{"charges": "+1/0", "above_valence_band_eV": 0.47, "below_conduction_band_eV": 0.0, "kind": "shallow donor"}]}, "ground_state": {"method": "r²SCAN+rVV10", "program": "our DFT code", "energy_above_hull_meV_per_atom": 0, "magnetic_order": "none"}, "notes_on_the_results": {"notes": ["VASP then relaxed the perfect cell and four of the defect's structures in DD-RSH-CAM, on the same lattice but without dispersion forces. The perfect cell's atoms hardly moved. The valence-band top is the perfect cell's highest level, moved by r²SCAN's step from its k-point to the true top, and the gap of 0.5 eV is DD-RSH-CAM's by our DFT code. DD-RSH-CAM's share of exact exchange falls from 100% at short range to 7% at long range, which is the inverse of the crystal's electronic permittivity, and is half way between at 0.4 Å.", "With r²SCAN+rVV10, VASP also relaxed the states that are stable or nearly so in a larger supercell, of 128 atoms whose images lie 17.2 Å apart, and corrected them likewise. That changed their energies by +0.02 eV at +1. DD-RSH-CAM wasn't run in that cell, and its energies at those charges are given the same changes.", "As the Fermi level rises through the gap, the defect's charge goes from +1 to 0. (+1/0) is shallow: no deeper state of its electron was found, and a hydrogen-like model with a calculated band mass of 0.046 free-electron masses binds it by under 0.01 eV. No negative state was found to be stable in the gap.", "Counting from the valence-band top, the study from r²SCAN+rVV10's energies, in HSE06's gap of 0.4 eV, has (+1/0) shallow, under 0.01 eV from the conduction-band bottom by a hydrogen-like model.", "At a charge of +1, it has 3 As at 2.49 Å and 3 In at 2.76 to 2.79 Å.", "In DD-RSH-CAM some of the charge is in a band at a charge of 0, so that state is left out.", "The defect's own relaxation in DD-RSH-CAM gained 0.02 eV at +1 and 0.05 eV at −1.", "These further numbers aren't settled. A state at a charge of 0 isn't counted, since some of the charge is in a band. If it is counted, then by DD-RSH-CAM's own states, at +1, 0 and −1, (+1/0) lies 1.06 eV inside the conduction band. The energy of so spread an electron depends on the cell. At its one k-point, the perfect crystal's lowest empty level lies 1.52 eV above the conduction-band bottom, and the electron gains up to 0.12 eV by exchange with itself.", "Only its likeliest places were calculated, so a lower one may have been missed. With so narrow a gap in r²SCAN the bands are far from parabolic, so the band mass is rough, and so is a shallow level's depth. Only the nearest neighbours are listed, so longer bonds may be left out.", "The functionals r²SCAN+rVV10, HSE06 and DD-RSH-CAM agree that this defect can turn positive (a donor level), and that it is stable at a charge of +1 and 0. A level counts here however deep it is, and needn't dope the crystal. The one level that can be compared is (+1/0): r²SCAN+rVV10, HSE06 and DD-RSH-CAM make it shallow by the same hydrogen-like model, and differ by 2% of the gap. These results aren't independent: each hybrid starts from r²SCAN+rVV10's structures and spins and tries no other charge, and r²SCAN+rVV10 takes HSE06's band edges.", "Across a series of dopants between the atoms in this crystal, r²SCAN+rVV10 and HSE06 only partly agree on the trend of the levels that both give as values. Among 6 dopants, 15 pairs of those levels have the same charges and lie at least 5% of the gap apart in some functional, and both put 11 of these pairs in the same order. That leaves out any level that one of them doesn't settle, on which they may agree less. On whether a dopant can turn positive, negative, both or neither anywhere in the gap, they agree for 11 of the 11 whose stable charges both give. DD-RSH-CAM has too few of those levels to be compared.", "The remaining notes are on the crystal's structure and ground state.", "In r²SCAN+rVV10, a gap as narrow as this crystal's is often half the real one, or less."]}, "run_times": {"this_property": ["Our DFT code, r²SCAN DFPT permittivity and Born charges with their ground state (2 atoms, 9×9×9 k-mesh, 14×14×14 k-mesh for the density and further k-points of its own for the field's response): 18 s on 4 vCPUs (Intel Xeon).", "Our DFT code, RPA@r²SCAN dielectric matrix at one q-point with its ground state (2 atoms, 2×2×2 k-mesh, 505 empty bands, 150 eV screening cutoff): 3 s on 4 vCPUs (Intel Xeon).", "Our DFT code, DD-RSH-CAM single point (2 atoms, 7×7×7 k-mesh): 9 s on 16 vCPUs (Intel Xeon).", "Our DFT code, DD-RSH-CAM's screened stand-in single point with band energies, 2 runs (2 atoms, 7×7×7 k-mesh): 13 s (bands at 1 k-point) and 17 s (bands at 2 k-points) on 16 vCPUs (Intel Xeon).", "Our DFT code, r²SCAN single point, 2 runs (2 atoms): 2 s (6×6×6 k-mesh) and 6 s (9×9×9 k-mesh) on 4 vCPUs (AMD EPYC 9R45).", "Our DFT code, r²SCAN single point with band energies, 4 runs (2 atoms, 7×7×7 k-mesh): from 3 s (bands at 2 k-points) to 5 s (bands at 4 k-points) on 4 vCPUs, summing to 16 s.", "Our DFT code, HSE06 single point with band energies, 2 runs (2 atoms, 7×7×7 k-mesh): 5 s (bands at 1 k-point) and 17 s (bands at 2 k-points) on 16 vCPUs (AMD EPYC).", "Our DFT code, r²SCAN DFPT permittivity and Born charges with their ground state (2 atoms, 5×5×5 k-mesh): 16 s on 4 vCPUs (Intel Xeon Platinum 8488C).", "Our DFT code, r²SCAN DFPT Γ-point phonons with their ground state (2 atoms, 5×5×5 k-mesh): 31 s on 4 vCPUs (Intel Xeon Platinum 8259CL).", "pydefect, finite-size charge corrections, 19 runs: 2 to 4 s each on 4 vCPUs (AMD EPYC), summing to 56 s.", "Its runs, timed or not, include those on the perfect crystal, and the semilocal search for the defect's structures."]}}